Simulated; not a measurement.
{"material": "amorphous Si₀.₉Al₀.₁O₀.₄₃N₁.₀₁ on 4H-SiC", "family": "amorphous insulators on GaN and silicon carbide", "design": {"channel": "4H-SiC", "host": "Si", "guest": "Al", "share": 0.1, "nitrogen": 0.7}, "what": "one cell of amorphous Si₀.₉Al₀.₁O₀.₄₃N₁.₀₁", "formula": "Al5N53O22Si47", "method": "Quenched from the melt with the learned potential PET-MAD, which also gave the vibrations, and relaxed with its cell in r²SCAN (our DFT code). The gap with vibrations is from one snapshot, so its difference from the gap at rest is noisy. A gap is at Γ. It passes over one filled level for every 20 anions, and up to as many empty ones that are spread over fewer than ten atoms. The optical permittivity is from r²SCAN in VASP.", "check_against_measurements": {"summary": "Barriers for holes were compared with 18 photoemission values from three groups, mostly of simple oxides on GaN. A change of insulator within one group's values was 0.63 eV off, against 1.03 eV for predicting no change, but among the metal oxides alone it was hardly better than predicting no change. Barriers for electrons failed the same check (1.6 eV off, no better than no change), and oxynitrides, the interface's own dipole and the other properties are unchecked.", "properties": {"barrier for holes": {"bar": "missed, with an error in a change of 0.63 eV, where 0.5 was allowed and predicting no change gives 1.03", "least_change_taken_as_resolved": "0.65 eV"}}, "failed": {"barrier for electrons": "an error in a change of 1.63 eV, against a bar of 0.50 and 1.60 for predicting no change"}}, "known_limit": "Against 12 measured cases on GaN and SiC, ten of this method's conduction edges were within about 0.8 eV, as often high as low. MgO's was about 3 eV too low, and that of an oxide of Al and Ti 1.5 eV too high. So a change in the barrier for electrons between insulators was no better than predicting none.", "caveats": ["By our own rule, a cell is partly crystallised if its cations' strongest Bragg peak is over half a perfect crystal's. Glassy ones have 0.15 to 0.4 of it, and some lie between.", "The hybrid's gaps of these glasses can miss those of real films by about 2 eV either way. Silica's is 9.9 eV against a measured 8.9 (Afanas'ev and Stesmans, 2000), and MgO's barriers on GaN are 2.3 eV for holes and 0.1 for electrons, against a measured 1.2 and 2.8 (Supardan and colleagues, 2019)."], "quench_ps": 13.8, "partly_crystallised": false, "density_g_cm3": 2.657, "optical_permittivity_zz": 3.329, "gap_ev": {"r2scan": 3.667, "hse06": 4.582, "dielectric_dependent_pbe0": 5.771, "dielectric_dependent_pbe0_with_vibrations": 5.618}, "cations": {"Al": {"anions_around": 3.8, "median_bond_angstrom": 1.878}, "Si": {"anions_around": 3.957, "median_bond_angstrom": 1.721}}, "largest_force_left_ev_angstrom": 0.019, "structure_from_learned_potential": {"lattice_angstrom": [[11.712, 0.0, 0.0], [0.0, 11.712, 0.0], [0.0, 0.0, 11.712]], "sites_fractional": [["O", 0.4943, 0.9885, 0.2783], ["N", 0.1372, 0.2354, 0.72], ["Si", 0.4389, 0.0646, 0.0448], ["N", 0.7779, 0.5322, 0.1283], ["Si", 0.6417, 0.6812, 0.8344], ["Si", 0.0355, 0.4464, 0.3311], ["O", 0.3179, 0.0885, 0.9814], ["Si", 0.4077, 0.3922, 0.8384], ["Si", 0.3198, 0.0119, 0.5903], ["O", 0.9827, 0.3857, 0.9388], ["N", 0.4013, 0.1829, 0.3808], ["N", 0.2321, 0.5928, 0.2252], ["Si", 0.3705, 0.5334, 0.6839], ["Al", 0.7566, 0.6695, 0.059], ["N", 0.2108, 0.1819, 0.2891], ["Si", 0.4761, 0.0554, 0.3961], ["N", 0.2613, 0.895, 0.6566], ["Si", 0.4651, 0.5801, 0.4547], ["N", 0.4892, 0.5433, 0.5958], ["Si", 0.6772, 0.0451, 0.912], ["N", 0.7659, 0.7119, 0.9056], ["N", 0.9328, 0.927, 0.1846], ["N", 0.5712, 0.1262, 0.9955], ["Si", 0.9077, 0.5114, 0.1855], ["N", 0.1913, 0.7753, 0.8403], ["N", 0.6169, 0.0835, 0.4305], ["Al", 0.0385, 0.2686, 0.8686], ["N", 0.7863, 0.2643, 0.1261], ["N", 0.3918, 0.9597, 0.4715], ["O", 0.9681, 0.8591, 0.7852], ["N", 0.6289, 0.9095, 0.8896], ["Si", 0.2251, 0.6345, 0.8171], ["Si", 0.2859, 0.4733, 0.2861], ["N", 0.938, 0.1939, 0.7615], ["O", 0.4215, 0.1504, 0.1548], ["N", 0.6848, 0.7799, 0.4635], ["Al", 0.657, 0.1799, 0.1284], ["Si", 0.585, 0.7252, 0.377], ["N", 0.3476, 0.8207, 0.2595], ["N", 0.2663, 0.6392, 0.672], ["N", 0.332, 0.7042, 0.0414], ["N", 0.3515, 0.3658, 0.2026], ["Si", 0.7471, 0.8512, 0.954], ["N", 0.1394, 0.0109, 0.1163], ["Si", 0.0926, 0.6327, 0.1974], ["Si", 0.0576, 0.886, 0.1194], ["N", 0.9341, 0.3804, 0.257], ["O", 0.2429, 0.2914, 0.5203], ["Si", 0.4756, 0.873, 0.206], ["O", 0.1134, 0.1866, 0.9634], ["Si", 0.8208, 0.8259, 0.4551], ["N", 0.9946, 0.5792, 0.296], ["Si", 0.7888, 0.2082, 0.7331], ["O", 0.0156, 0.843, 0.9944], ["Si", 0.2747, 0.8946, 0.8032], ["Si", 0.824, 0.4321, 0.6085], ["O", 0.5372, 0.335, 0.7824], ["O", 0.5751, 0.329, 0.1455], ["O", 0.3657, 0.5028, 0.3957], ["N", 0.6283, 0.5426, 0.7909], ["O", 0.1658, 0.4136, 0.3426], ["N", 0.4334, 0.3168, 0.9601], ["N", 0.1476, 0.9878, 0.8584], ["Si", 0.3481, 0.2225, 0.2458], ["Si", 0.354, 0.8239, 0.4098], ["N", 0.4541, 0.7272, 0.446], ["N", 0.8413, 0.8268, 0.5984], ["Si", 0.4268, 0.6231, 0.9775], ["Si", 0.6681, 0.4103, 0.8101], ["N", 0.0513, 0.0195, 0.3568], ["N", 0.1284, 0.7712, 0.175], ["N", 0.4009, 0.9118, 0.8493], ["Si", 0.4972, 0.858, 0.9337], ["Si", 0.733, 0.0648, 0.338], ["O", 0.9417, 0.7992, 0.3867], ["Si", 0.6329, 0.5849, 0.6467], ["Si", 0.0741, 0.854, 0.8725], ["Si", 0.9729, 0.8562, 0.6452], ["N", 0.6373, 0.9554, 0.6395], ["N", 0.7512, 0.8165, 0.0978], ["N", 0.7536, 0.5493, 0.5848], ["N", 0.9978, 0.2043, 0.5156], ["Si", 0.2768, 0.2569, 0.6565], ["N", 0.5333, 0.7125, 0.9324], ["N", 0.4732, 0.9233, 0.0698], ["Si", 0.2097, 0.764, 0.6031], ["Si", 0.0441, 0.5044, 0.9607], ["N", 0.7654, 0.353, 0.7206], ["Si", 0.0581, 0.0675, 0.4959], ["Si", 0.6727, 0.061, 0.5623], ["O", 0.9682, 0.405, 0.6396], ["N", 0.8014, 0.9936, 0.9792], ["O", 0.0709, 0.7607, 0.6138], ["Si", 0.0147, 0.2738, 0.6468], ["N", 0.3303, 0.3854, 0.7131], ["N", 0.1297, 0.5475, 0.8662], ["N", 0.0145, 0.559, 0.0898], ["N", 0.3778, 0.5468, 0.8455], ["N", 0.6698, 0.3611, 0.9431], ["O", 0.2026, 0.0784, 0.5], ["O", 0.5744, 0.7818, 0.249], ["N", 0.6278, 0.7256, 0.6947], ["N", 0.8172, 0.9615, 0.3947], ["Si", 0.1811, 0.0699, 0.9849], ["Al", 0.0637, 0.0777, 0.7428], ["Al", 0.7118, 0.3935, 0.0866], ["N", 0.3496, 0.1325, 0.6575], ["Si", 0.7986, 0.9524, 0.1239], ["N", 0.684, 0.1583, 0.8217], ["O", 0.5831, 0.5826, 0.3766], ["O", 0.4733, 0.5178, 0.0622], ["O", 0.8275, 0.3589, 0.4884], ["N", 0.0263, 0.9912, 0.6135], ["N", 0.8205, 0.1834, 0.3485], ["N", 0.7744, 0.1578, 0.5916], ["Si", 0.1019, 0.0977, 0.2364], ["Si", 0.2628, 0.1884, 0.4298], ["N", 0.71, 0.0448, 0.1974], ["Si", 0.8813, 0.2442, 0.2278], ["Si", 0.2762, 0.7279, 0.1682], ["Si", 0.4538, 0.3829, 0.0918], ["Si", 0.6885, 0.8264, 0.6135], ["Si", 0.8518, 0.224, 0.482], ["Si", 0.9424, 0.9282, 0.3273], ["Si", 0.5776, 0.2517, 0.9045], ["O", 0.2365, 0.7755, 0.467], ["O", 0.9966, 0.1752, 0.1929]]}, "structure_after_r2scan": {"lattice_angstrom": [[11.587, 0.264, 0.069], [0.264, 11.607, -0.097], [0.069, -0.097, 11.854]], "sites_fractional": [["O", 0.4971, 0.9842, 0.2801], ["N", 0.1378, 0.2336, 0.7217], ["Si", 0.4396, 0.0656, 0.0472], ["N", 0.7739, 0.5326, 0.1253], ["Si", 0.6456, 0.683, 0.833], ["Si", 0.0321, 0.4538, 0.3284], ["O", 0.317, 0.0933, 0.9858], ["Si", 0.4043, 0.3952, 0.8387], ["Si", 0.3251, 0.0082, 0.5913], ["O", 0.9757, 0.3934, 0.928], ["N", 0.3975, 0.1822, 0.3817], ["N", 0.2316, 0.5947, 0.2246], ["Si", 0.3743, 0.5291, 0.6776], ["Al", 0.749, 0.6685, 0.0552], ["N", 0.2066, 0.1825, 0.2929], ["Si", 0.4765, 0.0531, 0.3969], ["N", 0.2669, 0.8931, 0.6582], ["Si", 0.4729, 0.5755, 0.4521], ["N", 0.4951, 0.539, 0.5924], ["Si", 0.6777, 0.0436, 0.9113], ["N", 0.7713, 0.7078, 0.9035], ["N", 0.9316, 0.9279, 0.1849], ["N", 0.5708, 0.1275, 0.996], ["Si", 0.9059, 0.5128, 0.1803], ["N", 0.1961, 0.7738, 0.8387], ["N", 0.615, 0.0855, 0.4321], ["Al", 0.0351, 0.2686, 0.865], ["N", 0.7836, 0.2649, 0.1298], ["N", 0.3959, 0.9568, 0.4711], ["O", 0.9695, 0.8653, 0.7844], ["N", 0.6313, 0.9073, 0.8901], ["Si", 0.2281, 0.6302, 0.8134], ["Si", 0.2844, 0.4766, 0.2902], ["N", 0.9383, 0.191, 0.759], ["O", 0.4215, 0.1504, 0.1578], ["N", 0.689, 0.778, 0.4618], ["Al", 0.6546, 0.1823, 0.1299], ["Si", 0.5917, 0.7194, 0.3759], ["N", 0.3483, 0.8208, 0.2619], ["N", 0.2679, 0.6359, 0.668], ["N", 0.3322, 0.7125, 0.0445], ["N", 0.3456, 0.3652, 0.2042], ["Si", 0.7527, 0.8486, 0.9537], ["N", 0.1402, 0.011, 0.1146], ["Si", 0.0902, 0.6349, 0.1925], ["Si", 0.0574, 0.8891, 0.1158], ["N", 0.9324, 0.3842, 0.2582], ["O", 0.2369, 0.2916, 0.5251], ["Si", 0.4773, 0.8694, 0.2063], ["O", 0.1082, 0.1913, 0.9651], ["Si", 0.824, 0.8267, 0.4547], ["N", 0.9887, 0.5856, 0.2877], ["Si", 0.7876, 0.2048, 0.7314], ["O", 0.0178, 0.8463, 0.9917], ["Si", 0.2778, 0.8921, 0.8035], ["Si", 0.8242, 0.4315, 0.6121], ["O", 0.5369, 0.3374, 0.7854], ["O", 0.5696, 0.3281, 0.1419], ["O", 0.3703, 0.5037, 0.3944], ["N", 0.6274, 0.5447, 0.7891], ["O", 0.1642, 0.4242, 0.3514], ["N", 0.4279, 0.3192, 0.9587], ["N", 0.1494, 0.9889, 0.8589], ["Si", 0.3444, 0.2225, 0.2497], ["Si", 0.3567, 0.8229, 0.4098], ["N", 0.4593, 0.7231, 0.4445], ["N", 0.8415, 0.8285, 0.5971], ["Si", 0.4269, 0.6262, 0.9794], ["Si", 0.6662, 0.4107, 0.8122], ["N", 0.0544, 0.0147, 0.3555], ["N", 0.1259, 0.7735, 0.1746], ["N", 0.4012, 0.9118, 0.8548], ["Si", 0.4998, 0.8576, 0.9372], ["Si", 0.7321, 0.0679, 0.338], ["O", 0.9485, 0.7973, 0.3872], ["Si", 0.6335, 0.586, 0.6477], ["Si", 0.076, 0.8565, 0.8709], ["Si", 0.9731, 0.8567, 0.6453], ["N", 0.6307, 0.9584, 0.6373], ["N", 0.7533, 0.816, 0.0958], ["N", 0.7596, 0.5548, 0.5889], ["N", 0.997, 0.2002, 0.5165], ["Si", 0.2767, 0.2568, 0.6574], ["N", 0.5387, 0.7095, 0.9381], ["N", 0.4763, 0.923, 0.0726], ["Si", 0.2137, 0.7634, 0.6023], ["Si", 0.0407, 0.5082, 0.954], ["N", 0.763, 0.3512, 0.7196], ["Si", 0.0595, 0.0615, 0.4945], ["Si", 0.6693, 0.0621, 0.5621], ["O", 0.9675, 0.4034, 0.6413], ["N", 0.8015, 0.9915, 0.9807], ["O", 0.0742, 0.7578, 0.6151], ["Si", 0.0154, 0.2704, 0.646], ["N", 0.3307, 0.3858, 0.713], ["N", 0.1301, 0.5482, 0.8631], ["N", 0.0142, 0.5597, 0.0858], ["N", 0.3755, 0.5508, 0.8456], ["N", 0.6671, 0.3626, 0.9438], ["O", 0.2038, 0.0762, 0.5007], ["O", 0.5774, 0.7722, 0.2482], ["N", 0.6261, 0.7289, 0.6958], ["N", 0.8178, 0.9616, 0.3935], ["Si", 0.1798, 0.0726, 0.9861], ["Al", 0.0657, 0.0735, 0.7402], ["Al", 0.7083, 0.3946, 0.0863], ["N", 0.3544, 0.1312, 0.6535], ["Si", 0.7967, 0.9519, 0.1243], ["N", 0.6848, 0.1567, 0.8225], ["O", 0.594, 0.5746, 0.3761], ["O", 0.4663, 0.5175, 0.0635], ["O", 0.8231, 0.3575, 0.4934], ["N", 0.0278, 0.988, 0.6111], ["N", 0.818, 0.1855, 0.35], ["N", 0.773, 0.1541, 0.5914], ["Si", 0.1022, 0.0962, 0.2387], ["Si", 0.2582, 0.188, 0.4324], ["N", 0.7066, 0.048, 0.1994], ["Si", 0.8777, 0.2482, 0.2315], ["Si", 0.2755, 0.7302, 0.1716], ["Si", 0.4456, 0.3825, 0.0915], ["Si", 0.6863, 0.8268, 0.6127], ["Si", 0.8498, 0.2216, 0.4835], ["Si", 0.9456, 0.925, 0.3257], ["Si", 0.576, 0.2532, 0.9068], ["O", 0.2388, 0.7777, 0.4677], ["O", 0.9944, 0.1741, 0.196]]}, "run_times": ["r²SCAN and HSE06 on the channel's crystal in our DFT code (8 atoms): 8 s on 16 vCPUs (Intel Xeon).", "melt, quench and vibrations of the glass with PET-MAD, 6 runs (127 atoms): 2,326 to 2,972 s each on 4 vCPUs (AMD EPYC).", "r²SCAN relaxation of the glass in our DFT code, 6 runs (127 atoms): 97 to 188 s each on 16 vCPUs (AMD EPYC, Intel Xeon).", "levels of the glass in our DFT code, once with HSE06 and twice with dielectric-dependent PBE0, 6 runs (127 atoms): 137 to 743 s each on 16 vCPUs (AMD EPYC, Intel Xeon).", "melt and quench of the insulator on the channel with PET-MAD, 10 runs (299 atoms): 619 to 1,753 s each on 16 vCPUs (AMD EPYC, Intel Xeon).", "r²SCAN relaxation of the stack in our DFT code, 10 runs (395 atoms): 147 to 484 s each on 16 vCPUs (Intel Xeon)."]}